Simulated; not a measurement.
{"formula": "La5Ru2Sn", "space_group": "I4/mcm", "property": "Bader charges", "method": {"name": "r²SCAN, with Bader's analysis of the density", "program": "our DFT code", "known_error": "In our tests on over 100 crystals, our DFT code's and VASP's mean charges of an element differed by 0.01 e in the median, and by about 0.3 e at most, in perchlorates, where our DFT code's match a calculation with all the electrons."}, "notes": ["A Bader charge is not an oxidation state: in a salt it's usually smaller, and in an alloy it also counts how the atoms share the space.", "Our own script averages the atoms' charges, and gives any maximum of the density on a bond between two like atoms of a non-metal or metalloid to those atoms.", "Electrons between the atoms, as in an electride, count as an atom's unless the density has a maximum there.", "The values leave out spin–orbit coupling."], "structure": {"cell": {"a": 8.04, "c": 14.301}, "sites": [["La", "4c", 0, 0, 0], ["La", "16l", 0.162, 0.662, 0.1305], ["Ru", "8h", 0.3509, 0.8509, 0], ["Sn", "4a", 0, 0, 0.25]], "relaxed_in": "r²SCAN", "starting_structure": "a calculated one from the Alexandria database"}, "values": {"mean_charges_e": {"La": 1.06, "Ru": -1.72, "Sn": -1.87}, "mean_basin_volumes_Å3": {"La": 26.2, "Ru": 28.5, "Sn": 43.2}}, "ground_state": {"method": "r²SCAN", "program": "our DFT code", "energy_above_hull_meV_per_atom": 30, "magnetic_order": "none"}, "run_times": {"this_property": ["Our DFT code, r²SCAN single point with Bader charges (16 atoms, 200 k-points): 46 s on 4 vCPUs (AMD EPYC)."]}}